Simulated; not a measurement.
{"material": "amorphous Zr₄₄Ge₃₇Hf₁₉ oxide", "nominal_atomic_percent": {"Ge": 12.33, "Hf": 6.33, "O": 66.67, "Zr": 14.67}, "how_its_cells_were_made": "The learned potential PET-MAD-S 1.6 cooled 6 melts of about 100 atoms (starting temperature 3700 to 4300 K) at 80 to 95 K/ps, with its pressure corrected to DFT's, to 45% of their starting temperature, and then to 300 K in a few ps. VASP, in r²SCAN+rVV10 without spin, then relaxed each glass's atoms and volume at 0 K. Springs kept the hot anions from pairing. So fast a quench leaves more disorder than a real glass has, and the composition may really crystallise or unmix.", "cell": "Number 5 of 6. One cell's values scatter about the glass's.", "atoms_in_the_cell": {"Ge": 12, "Hf": 7, "O": 66, "Zr": 14}, "structure": {"method": "A learned potential's quench, last relaxed in r²SCAN+rVV10 by our DFT code.", "cubic_cell_side_angstrom": 10.703, "positions_angstrom": {"Ge": [[6.81, 4.05, 10.23], [6.11, 1.17, 9.41], [10.06, 6.47, 4.39], [4.97, 0.86, 1.72], [8.98, 3.57, 6.38], [3.23, 2.24, 4.87], [3.79, 9.98, 8.19], [5.86, 9.07, 5.87], [7.32, 8.12, 8.26], [0.46, 0.31, 1.39], [0.76, 10.27, 6.89], [2.48, 2.45, 0.28]], "Hf": [[1.07, 5.79, 6.9], [0.15, 7.58, 1.52], [8.43, 0.6, 6.76], [0.56, 4.14, 1.92], [3.07, 8.71, 0.65], [10.64, 1.63, 4.34], [8.42, 9.7, 0.23]], "O": [[9.26, 7.86, 0.14], [5.47, 0.39, 0.12], [5.82, 7.22, 8.29], [1.68, 2.74, 4.31], [10.64, 7.04, 5.89], [8.41, 4.2, 9.31], [8.99, 2.32, 7.71], [3.98, 8.22, 4.08], [7.03, 8.82, 9.81], [7.79, 0.63, 9.22], [4.29, 9.05, 6.72], [3.56, 2.37, 6.62], [1.12, 2.05, 1.38], [5.34, 4.48, 0.5], [3.8, 2.23, 1.51], [7.34, 2.56, 0.36], [9.36, 10.43, 5.16], [1.44, 9.35, 5.59], [9.58, 3.35, 0.93], [3.11, 1.96, 9.48], [9.97, 10.17, 7.77], [7.35, 4.22, 6.36], [2.67, 6.02, 5.49], [8.89, 2.18, 5.28], [0.94, 0.19, 3.19], [5.06, 0.47, 8.18], [2.19, 4.34, 7.94], [4.14, 10.1, 2.24], [8.65, 7.08, 8.12], [0.67, 5.87, 3.27], [4.66, 3.12, 4.41], [5.11, 4.97, 6.18], [2.18, 10.64, 7.97], [6.93, 4.2, 3.12], [1.95, 4.14, 0.22], [0.74, 1.29, 6.31], [7.33, 9.61, 1.89], [7.19, 5.87, 10.49], [2.88, 4.58, 2.62], [7.21, 9.42, 7.01], [3.43, 6.58, 0.5], [5.16, 8.09, 1.06], [0.27, 5.83, 8.82], [1.99, 8.11, 2.51], [10.06, 3.3, 3.32], [7.3, 7.33, 3.55], [10.06, 9.54, 1.73], [1.88, 10.35, 0.61], [4.99, 5.96, 3.29], [10.48, 5.71, 0.86], [9.05, 0.93, 2.88], [3.86, 8.88, 9.52], [6.45, 9.77, 4.39], [6.12, 1.84, 2.55], [5.98, 2.92, 8.89], [0.47, 2.43, 9.33], [1.38, 7.73, 10.65], [6.63, 1.43, 6.38], [8.78, 5.38, 4.69], [9.81, 0.59, 0.18], [3.53, 0.56, 4.6], [4.19, 5.61, 8.95], [5.91, 7.31, 5.76], [2.39, 7.02, 7.89], [10.6, 4.16, 6.45], [9.81, 7.89, 3.4]], "Zr": [[2.23, 5.87, 9.7], [6.75, 5.65, 4.66], [5.71, 8.29, 2.92], [9.29, 2.3, 9.78], [5.32, 6.68, 10.3], [2.54, 9.71, 3.97], [2.91, 6.34, 3.56], [4.24, 6.52, 7.06], [1.82, 2.42, 7.9], [5.57, 3.02, 6.72], [8.66, 9.62, 3.48], [4.88, 3.94, 2.48], [8.19, 2.71, 2.37], [9.26, 6.06, 9.78]]}}, "density": {"method": "The volume that VASP's r²SCAN+rVV10 gave after the learned potential's quench.", "known_error": "It was 4% from the measured density (root mean square) in 45 oxide glasses and dense films.", "g_per_cm3": 6.03}, "thermal_conductivity": {"method": "Calculated by the harmonic theory of Allen and Feldman, in r²SCAN+rVV10 without spin, by our plane-wave PAW DFT code. That relaxed the cell's atoms again at its volume, to 0.003 eV/Å, and found its force constants by perturbation theory, at 500 eV and Γ. They were interpolated to 4×4×4 wavevectors, with the long-ranged forces of the Born charges. A mode's diffusivity sums its couplings to the others by the heat flux, and we gave that sum's delta function a Gaussian's standard deviation of 1.1 meV, which is four spacings of the lower half of the modes. The modes have Bose–Einstein statistics, and the structure is frozen at every temperature. Anharmonicity, the long free paths of sound waves, any electrons' heat and a film's interfaces are left out.", "known_error": "It usually reads low, and it failed its check on films. For about 55 bulk oxide glasses at room temperature, it gave a median 0.8 of the measured value, and 0.65 to 1.1 for eight in ten. About a quarter of those were measured as diffusivities, which we multiplied by our own heat capacities. For 19 oxide and nitride films the median was 0.8 too, but that range was 0.5 to 1.6, and it predicted the changes between one laboratory's films no better than assuming none. In–Zn and In–Ga–Zn oxides read 0.45 to 0.75, and no oxide of Hf or Zr could be checked. Other temperatures are nearly unchecked, and the cold values can be much lower still, as Si₃N₄'s was at 100 K.", "cautions": ["Some of these results are doubtful; see the notes after them."], "at_300_k_w_per_m_k": 0.849, "along_x_y_and_z_at_300_k_w_per_m_k": [0.94, 0.777, 0.83], "by_temperature_w_per_m_k": {"100 K": 0.429, "150 K": 0.588, "200 K": 0.704, "250 K": 0.788, "300 K": 0.849, "400 K": 0.926, "500 K": 0.97, "600 K": 0.997}, "notes_on_the_results": {"cautions": ["In this cell, some interpolated modes away from Γ are imaginary, and are left out."]}}, "dielectric_response": {"method": "Perturbation theory in r²SCAN+rVV10 by our DFT code, on a shifted 2×2×2 mesh, with the ions' part from the harmonic modes at Γ. One soft mode can dominate that part in a cell.", "known_error": "These weren't themselves checked against measurements. In 356 oxide cells both constants were a median 2% above those of a method in VASP, whose static constant erred by about 25% against measured oxides. That one was 1.6 to 1.8 times too high for five of nine films with much La or Zr, and only 0.4 to 0.6 of the four highest measured constants, those of Nb₂O₅, SrTa₂O₆, LaLuO₃ and a bismuth borate.", "electronic_dielectric_constant": 4.14, "static_dielectric_constant": 19.0, "mean_born_charges_e": {"Ge": 3.69, "Hf": 4.99, "O": -2.28, "Zr": 5.11}}, "run_times": ["r²SCAN+rVV10 relaxation, perturbation theory with a field and Allen–Feldman sums in our DFT code (99 atoms): 672 s on 16 vCPUs (AMD EPYC)."]}